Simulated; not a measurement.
{"fragment": "MoO2(CH3)Cl", "formula": "MoCH3O2Cl", "face": "Mo(111)", "about": "Part of a network of reactions for the thermal atomic layer deposition of Mo on itself. The slab was cut from the crystal at rev-vdW-DF2's lattice (a = 3.149 Å), and is 9.7 Å thick, with its lowest 50% of atoms held. In rev-vdW-DF2 its surface energy is 8% above that of the lowest face that was tried, (110). In rev-vdW-DF2's tests of this slab with Cl, CO and an adatom, a finer k-mesh than the energies' moved an energy of adsorption by up to 0.03 eV (1.5%), a wider cell (where the site was the same) by 0.010 eV (0.6%), and more held layers by 0.06 eV (3.7%), where the percentages are of those energies' mean size.", "method": "Plane-wave PAW DFT. rev-vdW-DF2 made the structures and vibrations, from starts that learned potentials proposed, and r²SCAN+rVV10, optB88-vdW and RPBE are single points on those structures. optB88-vdW is close kin to rev-vdW-DF2, so their agreement shows little, and RPBE has no dispersion, so it binds large fragments too weakly. A star marks what is adsorbed. Each fragment is alone in its cell on a clean face, where a film that grows is crowded and rough. Energies are electronic, with no zero-point energy unless they say so. The slab is Mo84, with its lowest 42 atoms held, in a cell of 1.20 nm² by 25 Å, with a dipole correction. Its k-mesh is 2×2 shifted for structures and 3×3 shifted for energies, which are extrapolated from a Gaussian smearing of 0.2 eV. Each energy had a search for lower electronic states. rev-vdW-DF2's also tested for a magnet, and the other methods have spin only where it found one. Free molecules and solids were relaxed in rev-vdW-DF2 too, in cells and meshes of their own, and each method has one cutoff for them and the slab. Atoms count as bonded within 1.22 times the sum of their covalent radii plus 0.1 Å, and hollows of different stacking aren't told apart. Wavenumbers are with the slab held still, so by the reduced mass the stretch of a bond to one of its atoms is too low, by up to about half where that atom is much the lighter.", "search": "The learned potential PET-MAD relaxed 112 starts, which were made by docking it at random sites. It then tried 96 changes to the lowest. Another learned potential relaxed 144 more starts. DFT relaxed 5 of the proposed structures.", "known_errors": ["Against 9 binding energies of H, O and small molecules on Ru, Rh and Ir, derived from measurements, the mean absolute error was 0.33 eV (29% of the mean size) in rev-vdW-DF2, 0.49 (43%) in r²SCAN+rVV10, 0.33 (29%) in optB88-vdW and 0.29 (25%) in RPBE. In rev-vdW-DF2, all of them were too strong. RPBE's error is mostly that of NH₃ and two alkanes, which it binds too weakly or not at all. In rev-vdW-DF2, 7 differences between them of over 0.2 eV (0.61 on average) were 25% off, and 100% had the right sign. So rev-vdW-DF2 missed our pass mark (0.2 eV and 25%, with differences under 50% off and 85% right in sign). Trends between faces are barely tested. No measured case had a halogen, a precursor or a large ligand, or was on Mo or a compound.", "In all 26 whole reactions that were checked against tabulated enthalpies (of metal halides, carbonyls and RuO₄), all four methods put the way from the gaseous precursor to the film too far uphill, by a mean 1.6 to 1.9 eV a molecule (47% to 57% of the mean size). Their spread doesn't show this error, and how it's shared among the steps is unknown.", "A random 75 early fragments were searched again, about three times as hard and from another seed. In rev-vdW-DF2 that found a state over 0.1 eV lower (3% of a mean formation energy) in 6 of them, by at most 0.8 eV. The larger ones among them had had about 50 to 65 starts on PET-MAD, where later ones have 112."], "first_starts_that_became_something_else_on_PET-MAD": {"MoO2(CH3)* + Cl*": 44, "MoO2Cl* + CH3*": 4, "MoO(CH3)* + Cl* + O*": 1, "MoO2* + CH3* + Cl*": 1}, "formation_energy_eV": {"reaction": "Mo(solid) + CH4(g) + HCl(g) + 2 H2O(g) → MoO2(CH3)Cl* + 3 H2(g)", "rev-vdW-DF2": -4.84, "r²SCAN+rVV10": -5.24, "optB88-vdW": -5.01, "RPBE": -3.13, "range": "2.11 eV, 46% of their mean size (0.40 eV without RPBE)", "signs": "agree"}, "in_rev-vdW-DF2": {"bonded": "Mo to 7 Mo; C to 2 Mo; Cl to 1 Mo; O to 2 Mo (×2)", "bonds_to_the_slab_Å": {"Mo1–Mo(s)": [2.5, 2.76, 2.81, 2.86, 2.96, 2.98, 3.13], "C2–Mo(s)": [2.36, 2.48], "Cl6–Mo(s)": [2.38], "O7–Mo(s)": [2.03, 2.08], "O8–Mo(s)": [2.0, 2.12]}, "own_bonds_Å": {"Mo1–C2": 2.49, "C2–H3": 1.12, "C2–H4": 1.11, "C2–H5": 1.12, "Mo1–Cl6": 2.57, "Mo1–O7": 2.04, "Mo1–O8": 2.04}, "bader_charge_e": -2.19, "bader_charges_e": {"Mo1": 0.97, "C2": -0.48, "H3": 0.02, "H4": -0.01, "H5": -0.01, "Cl6": -0.55, "O7": -1.06, "O8": -1.07}, "work_function_eV": {"clean": 4.27, "with_it": 4.42}, "d_band_centre_of_the_bonded_atoms_when_clean_eV": -0.17, "largest_move_of_a_slab_atom_Å": 0.28, "wavenumbers_cm-1": "94 126 145 170 186 198 211 276 300 330 364 383 412 413 424 526 539 543 1183 1311 1324 2720 2791 2825", "poses_and_their_eV_above_it_on_the_structures_mesh": [["Mo to 7 Mo; C to 2 Mo; Cl to 1 Mo; O to 2 Mo (×2)", 0.0], ["Mo to 7 Mo; C to 2 Mo; H to 1 Mo; Cl to 2 Mo; O to 1 Mo; O to 2 Mo", 0.12], ["Mo to 7 Mo; C to 1 Mo; Cl to 1 Mo; O to 2 Mo (×2)", 0.14]], "structure_Å": "Mo1 0.00 0.00 0.97; C2 0.11 -2.37 1.72; H3 -0.77 -2.95 2.11; H4 0.97 -3.07 1.78; H5 0.31 -1.61 2.52; Cl6 -0.63 1.99 2.46; O7 -1.97 -0.44 1.24; O8 1.85 0.80 1.25; Mo(s) 0.04 -0.07 -1.54; Mo(s) 1.74 1.86 -0.59; Mo(s) -2.49 0.39 -0.59; Mo(s) 0.90 -2.54 -0.62; Mo(s) -1.59 -2.08 0.11; Mo(s) -0.84 2.55 0.15; Mo(s) 2.65 -0.61 0.07"}, "doubts": ["Some of these results are doubtful; see the notes after them."], "notes_on_the_results": {"doubts": ["In DFT 2 of its 5 starts didn't stay whole, and the lowest of those became MoO2(CH3)* + Cl*, so this minimum may be a high and short-lived one, whose energy is no guide to how strongly the face binds it."]}, "run_times": ["a search for a fragment's poses with the learned potential PET-MAD (92 atoms): 966 s on 16 vCPUs (Intel Xeon).", "relaxations with a learned potential, and not DFT (92 atoms): 27 s on one shared H100.", "rev-vdW-DF2 relaxation of a slab, 6 runs (84 to 92 atoms): 71 to 420 s each on 16 vCPUs (AMD EPYC, Intel Xeon).", "rev-vdW-DF2 single point on a slab, with a search for lower electronic states, 3 runs (84 to 92 atoms): 55 to 929 s each on 16 vCPUs (AMD EPYC, Intel Xeon).", "r²SCAN+rVV10 single point on a slab, with a search for lower electronic states, 2 runs (84 to 92 atoms): 183 to 720 s each on 16 vCPUs (AMD EPYC, Intel Xeon).", "optB88-vdW single point on a slab, with a search for lower electronic states, 2 runs (84 to 92 atoms): 81 to 96 s each on 16 vCPUs (AMD EPYC, Intel Xeon).", "RPBE single point on a slab, with a search for lower electronic states, 2 runs (84 to 92 atoms): 168 to 176 s each on 16 vCPUs (Intel Xeon).", "rev-vdW-DF2 force constants of an adsorbate by finite differences in the DFT code, 2 runs (92 atoms): 532 to 1,456 s each on 16 vCPUs (AMD EPYC, Intel Xeon)."]}